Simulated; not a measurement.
{"formula": "LiMgBi", "space_group": "F-43m", "property": "dielectric response", "method": {"name": "r²SCAN perturbation theory for the field, and r²SCAN+rVV10 finite displacements for the vibrations, at 0 K", "program": "dft", "known_error": "In our tests against measurements, in r²SCAN, electronic permittivities of main-group and closed-shell compounds were typically 4% too high (65 crystals), and static ones under 20 were 4% off (85, mostly measured at room temperature)."}, "notes": ["In our tests on crystals that have gaps under 1.5 eV and no Pb or Bi, the electronic permittivity was up to 40% off.", "The indices and the reflectance, at normal incidence, hold well below the gap and above the vibrations, and the polarisability is by Clausius and Mossotti's relation.", "The listed frequencies are harmonic, at Γ and transverse, with each degenerate set given once. Stability away from Γ wasn't calculated.", "The static permittivity is for a cell that keeps its shape, so it leaves out any part from a piezoelectric strain.", "The remaining notes are on the crystal's structure and ground state.", "The ground state's two gaps alone don't show whether spin–orbit coupling has inverted the bands.", "Without spin–orbit coupling, the gap in r²SCAN+rVV10 of a compound of Pb, Bi or Po can be far wider than the real one, as it is in PbTe and Bi₂Te₃.", "With spin–orbit coupling a gap in r²SCAN+rVV10 is usually too narrow, unless the bands are inverted, so it needn't be nearer the real one than the gap without."], "caution": "Some of these results are doubtful; see the notes after them.", "values": {"static_permittivity": 14.3, "electronic_permittivity": 9.75, "ionic_permittivity": 4.54, "refractive_index": 3.12, "principal_refractive_indices": [3.123, 3.123, 3.123], "birefringence": 0.0, "reflectance_below_the_gap": 0.265, "electronic_polarisability_Å3_per_formula_unit": 13.7, "static_permittivity_tensor": [[14.3, 0, 0], [0, 14.3, 0], [0, 0, 14.3]], "electronic_permittivity_tensor": [[9.75, 0, 0], [0, 9.75, 0], [0, 0, 9.75]], "born_charges_e": [{"site": "Li", "mean": 1.0}, {"site": "Mg", "mean": 1.81}, {"site": "Bi", "mean": -2.81}], "infrared_active_frequencies_cm-1": [204, 267], "permittivity_that_each_adds": [4.08, 0.46], "other_optical_frequencies_cm-1": [], "highest_polar_longitudinal_frequency_cm-1": 279}, "structure": {"cell": {"a": 6.751}, "sites": [["Li", "4a", 0, 0, 0], ["Mg", "4b", 0.5, 0.5, 0.5], ["Bi", "4c", 0.25, 0.25, 0.25]], "relaxed_in": "r²SCAN+rVV10", "starting_structure": "a calculated one from the Materials Project"}, "ground_state": {"method": "r²SCAN+rVV10", "program": "dft", "energy_above_hull_meV_per_atom": 0, "magnetic_order": "none"}, "notes_on_the_results": {"notes": ["The least direct gap is only 1.10 eV in r²SCAN+rVV10, whose gaps are usually too narrow, and spin–orbit coupling is left out, so the electronic permittivity and the figures that follow from it may be far off.", "Of the 4.54 that the ions add to the mean permittivity, 4.08 comes from the vibration at 204 cm⁻¹ (kinetic energy 76% Mg, 13% Bi and 11% Li) and 0.46 from that at 267 cm⁻¹ (86% Li and 14% Mg). The polar vibrations' mean frequency, weighted by what each adds and taken over inverse squares, is 209 cm⁻¹.", "The lowest optical vibration's kinetic energy is 76% Mg, 13% Bi and 11% Li, and the highest one's 86% Li and 14% Mg.", "Spin–orbit coupling more than halves the gap in r²SCAN+rVV10, so these values, which leave it out, may be far off."]}, "run_times": {"this_property": ["r²SCAN+rVV10 finite-difference Γ-point phonons with their ground state (3 atoms, 7×7×7 k-mesh): 20 s on 4 vCPUs (AMD EPYC).", "r²SCAN DFPT permittivity and Born charges with their ground state (3 atoms, 7×7×7 k-mesh, 11×11×11 k-mesh for the density and further k-points of its own for the field's response): 21 s on 4 vCPUs (AMD EPYC).", "Together these used 2.7 vCPU-minutes."]}}